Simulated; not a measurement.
{"formula": "LiTl2PSe4", "space_group": "I-4", "property": "refractive index and optical absorption", "method": {"name": "r²SCAN+rVV10 by independent particles, moved to HSE06's gap, without excitons, local fields, phonons or spin–orbit coupling", "program": "dft", "known_error": "In our tests on 54 crystals with direct gaps over 1.2 eV, it missed the refractive index measured below the gap by 3% on average, while Abbe numbers were about a quarter too high, and absorption near the edge was often only half the measured."}, "notes": ["Local fields, which are strong in a molecule or a molecular ion, would lower the index most along its bonds, and can halve the birefringence. If p, d or f levels of Tl form a band edge, spin–orbit coupling mixes them, which can brighten a weak or forbidden transition, though not one that parity forbids.", "The onsets share the error of HSE06's gap. In our tests on 150 semiconductors to which it gave 1 to 4 eV, HSE06 missed the measured gap by 0.3 eV on average, and was up to about 1 eV too narrow in ionic ones.", "Coordinates of k are in the reciprocal axes of the conventional cell.", "The remaining notes are on the crystal's structure and ground state.", "The gap in r²SCAN+rVV10 is typically 20 to 30% too narrow, by our tests.", "With spin–orbit coupling a gap in r²SCAN+rVV10 is usually too narrow, so it needn't be nearer the real one than the gap without."], "caution": "Some of these results are doubtful; see the notes after them.", "structure": {"cell": {"a": 7.415, "c": 7.882}, "sites": [["Li", "2a", 0, 0, 0], ["Tl", "2b", 0, 0, 0.5], ["Tl", "2c", 0, 0.5, 0.25], ["P", "2d", 0, 0.5, 0.75], ["Se", "8g", 0.1402, 0.2878, 0.8985]], "relaxed_in": "r²SCAN+rVV10", "starting_structure": "a calculated one from the Alexandria database"}, "values": {"refractive_index_at_long_wavelengths": 2.67, "electronic_permittivity": 7.12, "refractive_index_at_589_nm": 2.97, "refractive_index_at_589_nm_by_polarisation": {"across c": 3.01, "along c": 2.9}, "birefringence_at_long_wavelengths": 0.091, "birefringence_at_589_nm": 0.108, "abbe_number": null, "onset_of_direct_absorption_at_1_per_μm_eV": 2.49, "onset_above_band_gap_eV": 0.31, "onset_of_direct_absorption_at_10_per_μm_eV": 2.8, "direct_absorption_at_589_nm_per_μm": 0, "efficiency_of_an_ideal_solar_cell_0.5_μm_thick_by_direct_absorption_percent": 12.2}, "ground_state": {"method": "r²SCAN+rVV10", "program": "dft", "energy_above_hull_meV_per_atom": 44, "magnetic_order": "none"}, "notes_on_the_results": {"notes": ["Every transition is moved up by 0.45 eV, which makes the least direct gap 2.25 eV, as in HSE06. The band gap in HSE06 is 2.18 eV, and without phonons nothing is absorbed between the two.", "The transition across r²SCAN+rVV10's least direct gap, at a point near k = (0, 0, 0.74), is weak: its Kane energy 2|p|²/m is 0.10 eV, as a mean over polarisations (0.00 across c and 0.30 along c). The first transition at that point whose mean Kane energy is 1 eV or more lies 1.08 eV higher.", "The polarisations' onsets lie close together: their spread, from where one reaches 1 per μm to where all do, is 0.01 eV.", "Up to 9 eV, the mean ε₂, smoothed by 0.1 eV, has a peak of 12 at 4.5 eV.", "The mean index rises by 0.4154 from 656 to 486 nm, for an Abbe number of 4.8, which doesn't count, since the crystal absorbs at or near those wavelengths.", "Sunlight (AM1.5G) offers 10.9 mA/cm² above the band gap of 2.18 eV, of which a film 500 nm thick on a mirror, with no reflection at its front, absorbs 7.1 by direct transitions. With only the radiative loss of a perfect absorber with that gap, a film's efficiency would be 12.2%.", "Spin–orbit coupling, which is left out, narrows the least direct gap by 0.08 eV, and may move the onsets by as much."]}, "run_times": {"this_property": ["HSE06 single point with band energies (8 atoms, 45 k-points, bands at 6 k-points): 26 s on 16 vCPUs (Intel Xeon).", "r²SCAN+rVV10 single point with independent-particle optics (8 atoms, 72 k-points, 36-point k-mesh for the optics, 89 bands, k·p interpolation between the k-points): 35 s on 4 vCPUs (Intel Xeon).", "r²SCAN+rVV10 single point with independent-particle optics (8 atoms, 72 k-points, 1 k-point for the optics, 15 empty bands): 24 s on 4 vCPUs (Intel Xeon).", "Together these used 11 vCPU-minutes."]}}